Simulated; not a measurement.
{"formula": "ScFe4Ga4Al4", "space_group": "I4/mmm", "property": "magnetic moments under pressure", "method": {"name": "r²SCAN, from cells of slightly less and more volume with the shape and atoms relaxed, at 0 K", "program": "dft", "known_error": "In our tests of r²SCAN on three strongly magnetic metals, the net moment's fall with pressure was within 12% of the measured one in two of them, but three times too small in YFe₂, and in 29 crystals whose d ln m/d ln V was 1 or more, another meta-GGA found no magnetic order in half, and typically differed by a factor of two in the rest."}, "notes": ["The remaining notes are on the crystal's structure and ground state.", "r²SCAN puts the magnetic metals Cr, Fe and Co too low in energy beside many of their compounds, so one that has been made can seem unstable, most of all where that element is among its competing phases.", "r²SCAN can give a metal moments that are too large, or that the real one lacks, and can choose the wrong order."], "values": {"log_moment_slope_with_log_volume": 1.89, "hydrostatic_bulk_modulus_GPa": 106}, "structure": {"cell": {"a": 8.568, "c": 5.049}, "sites": [["Sc", "2a", 0, 0, 0], ["Fe", "8f", 0.25, 0.25, 0.25], ["Ga", "8i", 0.3316, 0, 0], ["Al", "8j", 0.2778, 0.5, 0]], "relaxed_in": "r²SCAN", "starting_structure": "a calculated one, made by putting other elements into a structure from the Materials Project or the Crystallography Open Database and relaxing it with the learned potential PET-OMat"}, "ground_state": {"method": "r²SCAN", "program": "dft", "energy_above_hull_meV_per_atom": 7, "magnetic_order": "ferromagnetic"}, "notes_on_the_results": {"notes": ["With 2% less and more volume (steps of 0.02 in ln V), and the shape and atoms relaxed, in the same magnetic order, the pressure changes by +2.19 and −2.06 GPa, which is a bulk modulus of 106 GPa. Each 1% of volume changes a by 0.31% and c by 0.37%.", "The integral of the spin density's size, which is 0.77 μB per atom, changes by −4.08% when squeezed and by +3.47% when stretched, so d ln m/d ln V is 1.89. The net moment changes by −0.353 and +0.303 μB per formula unit."]}, "run_times": {"this_property": ["r²SCAN relaxation in a fixed cell, 5 runs (13 atoms, 500 k-points, spin-polarised): from 18 s (1 step) to 32 s (4 steps) on 16 vCPUs (AMD EPYC), summing to 2.3 min."]}}